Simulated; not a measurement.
{"formula": "Nd2Pt2O7", "space_group": "Fd-3m", "property": "shifts of the vibrations at Γ with pressure", "method": {"name": "harmonic modes at Γ, from force constants by perturbation theory in r²SCAN, in cells with 2% less and more volume, with the shape and atoms relaxed", "program": "Our DFT code, with our own scripts for the modes and their slopes", "known_error": "In our tests on 14 insulators without moments, half of 62 measured slopes, all under 10 cm⁻¹ per GPa, were met within 0.4, and nine in ten within 1.1."}, "notes": ["A Grüneisen parameter is −d ln ν/d ln V, and a slope is that times the frequency over the bulk modulus, both at zero pressure and 0 K.", "In our tests, two codes' Grüneisen parameters differed by up to 0.15 for lines above 170 cm⁻¹, and mostly by up to 0.4 for those from 90 to 150, and none under 90 was compared. For a line near 90 cm⁻¹ that pressure softens fast, they were −5.9 and −4.4.", "Polar modes are taken at their transverse frequencies.", "Our tests of these vibrations against measurement had no crystal with a partly filled 4f shell in the core.", "The values leave out spin–orbit coupling.", "The remaining notes are on the crystal's structure and ground state.", "Nd is calculated as trivalent, with its 4f electrons held in the core, so their moment and levels are left out. Its PAW file is pslibrary's, regenerated with an added f projector that was set by agreement with VASP.", "In our tests on compounds of Rh, Ir, Pd, Pt or Au with oxygen or a halogen, the gap in r²SCAN was typically 30 to 50% narrower than HSE06's, which may itself be too wide.", "The ground state's values with spin–orbit coupling are our DFT code's without it, plus the changes that VASP finds in r²SCAN, since our DFT code can't add it with our PAW files that hold 4f electrons in the core."], "structure": {"origin_choice": 2, "cell": {"a": 10.428}, "sites": [["Nd", "16c", 0, 0, 0], ["Pt", "16d", 0.5, 0.5, 0.5], ["O", "8a", 0.125, 0.125, 0.125], ["O", "48f", 0.4161, 0.125, 0.125]], "relaxed_in": "r²SCAN", "starting_structure": "a measured one from the Crystallography Open Database"}, "values": {"highest_mode_slope_cm-1_per_GPa": 5.5, "highest_mode_gruneisen_parameter": 1.75, "least_gruneisen_parameter_of_modes_from_50_cm-1": 0.4, "modes": [{"frequency_cm-1": 65, "symmetry": "T2u", "allowed_in": "neither Raman nor infrared", "gruneisen_parameter": 2.9, "slope_cm-1_per_GPa": 0.9, "kinetic_energy_and_motion": "Nd 96%"}, {"frequency_cm-1": 103, "symmetry": "Eu", "allowed_in": "neither Raman nor infrared", "gruneisen_parameter": 1.1, "slope_cm-1_per_GPa": 0.6, "kinetic_energy_and_motion": "Nd 74%, Pt 22%"}, {"frequency_cm-1": 107, "symmetry": "T1u", "allowed_in": "infrared", "gruneisen_parameter": 1.7, "slope_cm-1_per_GPa": 0.9, "kinetic_energy_and_motion": "Nd 51%, Pt 42%"}, {"frequency_cm-1": 144, "symmetry": "T1u", "allowed_in": "infrared", "gruneisen_parameter": 0.4, "slope_cm-1_per_GPa": 0.3, "kinetic_energy_and_motion": "Nd 76%, Pt 18%"}, {"frequency_cm-1": 164, "symmetry": "T2u", "allowed_in": "neither Raman nor infrared", "gruneisen_parameter": 0.9, "slope_cm-1_per_GPa": 0.7, "kinetic_energy_and_motion": "Pt 90%"}, {"frequency_cm-1": 200, "symmetry": "T1u", "allowed_in": "infrared", "gruneisen_parameter": 1.85, "slope_cm-1_per_GPa": 1.8, "kinetic_energy_and_motion": "Pt 65%, Nd 25%"}, {"frequency_cm-1": 203, "symmetry": "Eu", "allowed_in": "neither Raman nor infrared", "gruneisen_parameter": 1.55, "slope_cm-1_per_GPa": 1.6, "kinetic_energy_and_motion": "Pt 66%, Nd 26%"}, {"frequency_cm-1": 211, "symmetry": "A2u", "allowed_in": "neither Raman nor infrared", "gruneisen_parameter": 2.16, "slope_cm-1_per_GPa": 2.2, "kinetic_energy_and_motion": "Pt 93%"}, {"frequency_cm-1": 259, "symmetry": "T1g", "allowed_in": "neither Raman nor infrared", "gruneisen_parameter": 1.48, "slope_cm-1_per_GPa": 1.9, "kinetic_energy_and_motion": "O 100%"}, {"frequency_cm-1": 289, "symmetry": "A2u", "allowed_in": "neither Raman nor infrared", "gruneisen_parameter": 1.18, "slope_cm-1_per_GPa": 1.7, "kinetic_energy_and_motion": "Nd 97%"}, {"frequency_cm-1": 314, "symmetry": "T1u", "allowed_in": "infrared", "gruneisen_parameter": 0.81, "slope_cm-1_per_GPa": 1.2, "kinetic_energy_and_motion": "O 89%"}, {"frequency_cm-1": 328, "symmetry": "T2g", "allowed_in": "Raman", "gruneisen_parameter": 1.37, "slope_cm-1_per_GPa": 2.2, "kinetic_energy_and_motion": "O 100%"}, {"frequency_cm-1": 343, "symmetry": "T2u", "allowed_in": "neither Raman nor infrared", "gruneisen_parameter": 1.25, "slope_cm-1_per_GPa": 2.1, "kinetic_energy_and_motion": "O 96%"}, {"frequency_cm-1": 430, "symmetry": "T1u", "allowed_in": "infrared", "gruneisen_parameter": 1.87, "slope_cm-1_per_GPa": 4.0, "kinetic_energy_and_motion": "O 89%"}, {"frequency_cm-1": 441, "symmetry": "Eg", "allowed_in": "Raman", "gruneisen_parameter": 1.43, "slope_cm-1_per_GPa": 3.1, "kinetic_energy_and_motion": "O 100%"}, {"frequency_cm-1": 457, "symmetry": "T2g", "allowed_in": "Raman", "gruneisen_parameter": 1.4, "slope_cm-1_per_GPa": 3.2, "kinetic_energy_and_motion": "O 100%"}, {"frequency_cm-1": 510, "symmetry": "A2u", "allowed_in": "neither Raman nor infrared", "gruneisen_parameter": 0.89, "slope_cm-1_per_GPa": 2.2, "kinetic_energy_and_motion": "O 96%"}, {"frequency_cm-1": 510, "symmetry": "A1g", "allowed_in": "Raman", "gruneisen_parameter": 1.18, "slope_cm-1_per_GPa": 3.0, "kinetic_energy_and_motion": "O 100%"}, {"frequency_cm-1": 537, "symmetry": "T1u", "allowed_in": "infrared", "gruneisen_parameter": 1.14, "slope_cm-1_per_GPa": 3.0, "kinetic_energy_and_motion": "O 94%"}, {"frequency_cm-1": 548, "symmetry": "Eu", "allowed_in": "neither Raman nor infrared", "gruneisen_parameter": 1.18, "slope_cm-1_per_GPa": 3.2, "kinetic_energy_and_motion": "O 88%"}, {"frequency_cm-1": 568, "symmetry": "T1u", "allowed_in": "infrared", "gruneisen_parameter": 2.01, "slope_cm-1_per_GPa": 5.6, "kinetic_energy_and_motion": "O 90%; stretches Pt–O"}, {"frequency_cm-1": 577, "symmetry": "T2g", "allowed_in": "Raman", "gruneisen_parameter": 1.32, "slope_cm-1_per_GPa": 3.8, "kinetic_energy_and_motion": "O 100%"}, {"frequency_cm-1": 588, "symmetry": "T2u", "allowed_in": "neither Raman nor infrared", "gruneisen_parameter": 1.93, "slope_cm-1_per_GPa": 5.6, "kinetic_energy_and_motion": "O 95%; stretches Pt–O"}, {"frequency_cm-1": 610, "symmetry": "T1g", "allowed_in": "neither Raman nor infrared", "gruneisen_parameter": 1.86, "slope_cm-1_per_GPa": 5.6, "kinetic_energy_and_motion": "O 100%; stretches Pt–O"}, {"frequency_cm-1": 639, "symmetry": "T2g", "allowed_in": "Raman", "gruneisen_parameter": 1.75, "slope_cm-1_per_GPa": 5.5, "kinetic_energy_and_motion": "O 100%; stretches Pt–O"}], "bulk_modulus_GPa": 202}, "ground_state": {"method": "r²SCAN", "program": "our DFT code", "energy_above_hull_meV_per_atom": 0, "magnetic_order_without_4f_moments": "none"}, "notes_on_the_results": {"notes": ["A separate calculation of its harmonic spectrum, by frozen waves, found no imaginary mode at its own wavevectors."]}, "run_times": {"this_property": ["Our DFT code, r²SCAN relaxation in a fixed cell, 3 runs (22 atoms, 5×5×5 k-mesh): from 9 s (2 steps) to 11 s (3 steps) on 16 vCPUs (AMD EPYC), summing to 29 s.", "Our DFT code, r²SCAN DFPT Γ-point phonons with their ground state, 3 runs (22 atoms, 4×4×4 k-mesh): 4.5 to 5.7 min each on 16 vCPUs (Intel Xeon), summing to 15 min.", "Together these used 4.1 vCPU-hours."]}}